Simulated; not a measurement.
{"formula": "BaScAu", "space_group": "P4/nmm", "property": "electric field gradients and quadrupole couplings", "method": {"name": "r²SCAN", "program": "dft", "known_error": "These runs use the DFT code's usual PAW data, as the ground state did."}, "notes": ["The gradients are for atoms at rest. Vzz is the tensor's principal value of largest size. A coupling is the size of eQVzz/h, for the isotope's tabulated quadrupole moment Q (Stone, IAEA, INDC(NDS)-0833, 2021).", "Spin–orbit coupling is left out, which can move the gradients at and beside Au. In our tests it moved some heavy elements' by next to nothing, and Bi's in Bi₂Se₃ by over half.", "The gradients are those of the magnetic state, whose order, uneven filling of the orbitals or slight distortion can give a site a gradient or an asymmetry that the structure's symmetry forbids. Where it makes a site's atoms differ, the largest is given. An NQR line leaves out the hyperfine field of that order, which would split it."], "caution": "Some of these results are doubtful; see the notes after them.", "structure": {"origin_choice": 2, "cell": {"a": 4.889, "c": 7.585}, "sites": [["Ba", "2c", 0.25, 0.25, 0.3723], ["Sc", "2a", 0.75, 0.25, 0], ["Au", "2c", 0.25, 0.25, 0.8204]], "relaxed_in": "r²SCAN", "starting_structure": "a calculated one from the Alexandria database"}, "values": {"sites": {"Ba": {"Vzz_1e21_V_per_m2": -4.4, "asymmetry": 0.0, "isotope": "137Ba", "quadrupole_coupling_size_MHz": 25.1, "highest_NQR_line_MHz": 12.6}, "Sc": {"Vzz_1e21_V_per_m2": 2.19, "asymmetry": 0.0, "isotope": "45Sc", "quadrupole_coupling_size_MHz": 11.7, "highest_NQR_line_MHz": 2.5}, "Au": {"Vzz_1e21_V_per_m2": -3.72, "asymmetry": 0.0, "Vzz_axis": "along c", "isotope": "197Au", "quadrupole_coupling_size_MHz": 49.2, "highest_NQR_line_MHz": 24.6}}}, "ground_state": {"method": "r²SCAN", "program": "dft", "energy_above_hull_meV_per_atom": 85, "magnetic_order": "antiferromagnetic"}, "notes_on_the_results": {"notes": ["By Löwdin's projections in the DFT code, Au's d orbitals hold 9.57 electrons, and dxy + dx²−y² − (dxz + dyz)/2 − dz² is −0.02, with z along the axis of Vzz. These counts move charge from anions to cations, so they compare only between sites with like neighbours, and to about 0.03 electron. A positive imbalance makes Vzz more positive, but uneven p orbitals, which aren't counted, often outweigh it.", "The gradient at Au is less sure than the known error says. Those of linear gold(I) were 11 to 38% too small, and those of square-planar gold(III) up to 1.9 mm/s off, most of all where the measured one is near zero.", "At Ba and Sc, a coarser mesh of k-points may change the gradient by up to a quarter, or by 0.04 × 10²¹ V/m² where it is small.", "The remaining notes are on the crystal's structure and ground state.", "DFT often gives a metal weak moments that the real one lacks, so this one's may not be real."]}, "run_times": {"this_property": ["r²SCAN single point with electric field gradients (12 atoms, 486 k-points, spin-polarised): 5.0 min on 4 vCPUs (Intel Xeon).", "r²SCAN single point with electric field gradients on a coarser k-mesh as a check (12 atoms, 256 k-points, spin-polarised): 1.9 min on 4 vCPUs (Intel Xeon).", "r²SCAN single point (12 atoms, 256 k-points, spin-polarised): 27 s on 16 vCPUs (AMD EPYC).", "Together these used 35 vCPU-minutes."]}}